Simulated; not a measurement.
{"material": "monolayer GaTe on Ru(0001)", "family": "contacts to monolayer semiconductors", "design": {"channel": "GaTe", "contact": "Ru", "face": null}, "system": "monolayer GaTe on Ru(0001)", "channel": "GaTe", "contact": "Ru", "contact_structure": "hcp", "contact_face": "(0001)", "method": "One unstrained sheet on a slab of the contact, relaxed in r²SCAN+rVV10 by our DFT code, with 0.1 eV of Gaussian smearing, from a structure that the learned potential PET-MAD had chosen and relaxed. The free sheet's HSE06 band edges, with spin–orbit shifts from r²SCAN in VASP, are placed by the electrostatic potential at the sheet's innermost atoms. The values are the cells' weighted mean.", "check_against_measurements": {"summary": "Against published spectra of 18 monolayers on clean conductors (such as those of Bruix et al.), hole barriers were 0.20 eV off (root mean square, and 0.64 at worst), and the change from one channel to another 0.13 eV off, while three monolayer transistors' electron barriers (Xing et al. and Liu et al.) were 0.16 to 0.63 eV under the calculated ones. The change from one contact to another is much less sure: in those spectra it was 0.23 eV off, no better than predicting no change (0.20), and in devices, mostly of thicker flakes that were calculated as one sheet, it was 0.34 eV off against 0.42, a gain that rests on one laboratory's series, with only 5 of 14 large calculated changes measured at half their size or more. One more measured contact gave no result, as its relaxation didn't settle. A later comparison, with one spectrum each of MoSSe, WSSe, PtTe₂, phosphorene, arsenene and PbI₂ (such as that of Sakano et al.), was worse: their hole barriers were 0.38 eV off (0.73 for phosphorene), and a change of channel 0.41 eV, against 0.73 for predicting none. Beyond those, only the dichalcogenides of Mo and W, PtSe₂, InSe and GaSe were compared. The other properties, the metallic compounds and most of the other contacts weren't.", "properties": {"electron barrier": {"bar": "missed, with an error of 0.23 eV in a change of contact in spectra, against 0.20 for predicting no change, though it met the bar in devices and, over all the spectra, for a change of channel", "least_change_taken_as_resolved": "0.45 eV"}, "hole barrier": {"bar": "missed, with an error of 0.23 eV in a change of contact in spectra, against 0.20 for predicting no change, though it met the bar in devices and, over all the spectra, for a change of channel", "least_change_taken_as_resolved": "0.45 eV"}}, "failed": {"a barrier's change between two contacts, against spectra": "an error in a change of 0.23 eV, against a bar of 0.40 and 0.20 for predicting no change, though it beat that against devices"}}, "limits": "This is an ideal, clean and static contact to an undoped sheet, unlike a metal that is evaporated straight onto one. The free sheet's edges are moved rigidly, which leaves out the contact's screening of the gap and the mixing of their states. Barriers read from transistors can be far lower. Only pure Fe, Co and Ni have spin, and no charge density wave is looked for, though a contact's free top layer can relax into one. The sheet can shift one thin slab's work function by up to about 0.3 eV.", "caution": "Some of these results are doubtful; see the notes after them.", "definitions": "The electron barrier is the sheet's conduction edge less the Fermi level, and the hole barrier the Fermi level less its valence edge. The spacing is between the two facing planes of atoms. The work of separation parts the two without letting either relax.", "free_sheet": {"structure": "GaSe type", "lattice_A": [4.064, 4.064], "ionisation_energy_eV": 5.626, "electron_affinity_eV": 3.504}, "values": {"electron_barrier_eV": 0.755, "hole_barrier_eV": 1.368, "work_function_of_slab_underside_eV": 5.139, "vacuum_level_change_on_adding_sheet_eV": -0.855, "rigid_work_of_separation_J_per_m2": 1.395, "spacing_between_outer_planes_A": 2.454}, "cells": [{"contact_thickness": "5 planes", "contact_strains": [0.0048, 0.0048], "area_A2": 57.21, "weight": 0.5, "values": {"electron_barrier_eV": 0.763, "hole_barrier_eV": 1.36, "work_function_of_slab_underside_eV": 5.115, "vacuum_level_change_on_adding_sheet_eV": -0.824, "rigid_work_of_separation_J_per_m2": 1.394, "spacing_between_outer_planes_A": 2.446}, "largest_force_eV_per_A": 0.039, "structure_from_learned_potential": {"cell_A": [[8.128, 0.0, 0.0], [-4.064, 7.039, 0.0], [0.0, 0.0, 29.988]], "symbols": ["Ga", "Ga", "Te", "Te", "Ga", "Ga", "Te", "Te", "Ga", "Ga", "Te", "Te", "Ga", "Ga", "Te", "Te", "Ru", "Ru", "Ru", "Ru", "Ru", "Ru", "Ru", "Ru", "Ru", "Ru", "Ru", "Ru", "Ru", "Ru", "Ru", "Ru", "Ru", "Ru", "Ru", "Ru", "Ru", "Ru", "Ru", "Ru", "Ru", "Ru", "Ru", "Ru", "Ru", "Ru", "Ru", "Ru", "Ru", "Ru", "Ru", "Ru", "Ru", "Ru", "Ru", "Ru", "Ru", "Ru", "Ru", "Ru", "Ru"], "positions_A": [[4.067, 2.39, 21.665], [4.086, 2.375, 19.203], [4.068, 4.722, 22.986], [4.083, 4.708, 17.837], [2.072, 5.93, 21.693], [2.102, 5.918, 19.243], [2.022, 8.262, 22.988], [2.042, 8.241, 17.84], [8.129, 2.35, 21.698], [8.145, 2.303, 19.251], [8.132, 4.738, 22.894], [8.141, 4.713, 18.065], [6.065, 5.931, 21.692], [6.055, 5.928, 19.243], [6.111, 8.263, 22.986], [6.13, 8.25, 17.837], [5.423, 0.004, 15.418], [4.068, 2.345, 15.38], [2.712, 0.003, 15.418], [2.716, 4.692, 15.418], [1.361, 2.344, 15.419], [0.003, -0.0, 15.385], [0.005, 4.695, 15.448], [6.773, 2.343, 15.418], [5.418, 4.691, 15.417], [0.0, 6.257, 13.36], [2.709, 1.564, 13.36], [-2.709, 6.257, 13.36], [1.355, 3.91, 13.36], [0.0, 1.564, 13.36], [2.709, 6.257, 13.36], [-1.355, 3.91, 13.36], [5.418, 1.564, 13.36], [4.064, 3.91, 13.36], [5.418, 0.0, 11.205], [4.064, 2.346, 11.205], [2.709, 0.0, 11.205], [2.709, 4.692, 11.205], [1.355, 2.346, 11.205], [0.0, 0.0, 11.205], [0.0, 4.692, 11.205], [6.773, 2.346, 11.205], [5.418, 4.692, 11.205], [0.0, 6.257, 9.053], [2.709, 1.564, 9.053], [-2.709, 6.257, 9.053], [1.355, 3.91, 9.053], [0.0, 1.564, 9.053], [2.709, 6.257, 9.053], [-1.355, 3.91, 9.053], [5.418, 1.564, 9.053], [4.064, 3.91, 9.053], [5.418, 0.0, 7.0], [4.064, 2.346, 7.0], [2.709, 0.0, 7.0], [2.709, 4.692, 7.0], [1.355, 2.346, 7.0], [0.0, 0.0, 7.0], [0.0, 4.692, 7.0], [6.773, 2.346, 7.0], [5.418, 4.692, 7.0]]}, "structure_after_dft": {"cell_A": [[8.128, 0.0, 0.0], [-4.064, 7.039, 0.0], [0.0, 0.0, 29.988]], "symbols": ["Ga", "Ga", "Te", "Te", "Ga", "Ga", "Te", "Te", "Ga", "Ga", "Te", "Te", "Ga", "Ga", "Te", "Te", "Ru", "Ru", "Ru", "Ru", "Ru", "Ru", "Ru", "Ru", "Ru", "Ru", "Ru", "Ru", "Ru", "Ru", "Ru", "Ru", "Ru", "Ru", "Ru", "Ru", "Ru", "Ru", "Ru", "Ru", "Ru", "Ru", "Ru", "Ru", "Ru", "Ru", "Ru", "Ru", "Ru", "Ru", "Ru", "Ru", "Ru", "Ru", "Ru", "Ru", "Ru", "Ru", "Ru", "Ru", "Ru"], "positions_A": [[4.071, 2.38, 21.636], [4.08, 2.381, 19.17], [4.071, 4.712, 22.947], [4.074, 4.718, 17.784], [2.06, 5.913, 21.682], [2.088, 5.92, 19.222], [2.026, 8.252, 22.951], [2.034, 8.241, 17.785], [8.136, 2.352, 21.683], [8.14, 2.305, 19.225], [8.135, 4.724, 22.903], [8.134, 4.711, 18.03], [6.082, 5.914, 21.682], [6.056, 5.925, 19.223], [6.118, 8.253, 22.952], [6.123, 8.246, 17.785], [5.41, 0.01, 15.399], [4.064, 2.346, 15.391], [2.718, 0.01, 15.399], [2.712, 4.681, 15.398], [1.367, 2.349, 15.398], [-0.0, 0.0, 15.39], [0.0, 4.695, 15.428], [6.761, 2.35, 15.397], [5.415, 4.681, 15.397], [0.0, 6.257, 13.351], [2.709, 1.564, 13.351], [-2.709, 6.257, 13.351], [1.355, 3.91, 13.351], [0.0, 1.564, 13.351], [2.709, 6.257, 13.351], [-1.355, 3.91, 13.351], [5.418, 1.564, 13.351], [4.064, 3.91, 13.351], [5.418, 0.0, 11.211], [4.064, 2.346, 11.211], [2.709, 0.0, 11.211], [2.709, 4.692, 11.211], [1.355, 2.346, 11.211], [0.0, 0.0, 11.211], [0.0, 4.692, 11.211], [6.773, 2.346, 11.211], [5.418, 4.692, 11.211], [0.0, 6.257, 9.071], [2.709, 1.564, 9.071], [-2.709, 6.257, 9.071], [1.355, 3.91, 9.071], [0.0, 1.564, 9.071], [2.709, 6.257, 9.071], [-1.355, 3.91, 9.071], [5.418, 1.564, 9.071], [4.064, 3.91, 9.071], [5.418, 0.0, 7.029], [4.064, 2.346, 7.029], [2.709, 0.0, 7.029], [2.709, 4.692, 7.029], [1.355, 2.346, 7.029], [0.0, 0.0, 7.029], [0.0, 4.692, 7.029], [6.773, 2.346, 7.029], [5.418, 4.692, 7.029]]}}, {"contact_thickness": "6 planes", "contact_strains": [0.0048, 0.0048], "area_A2": 57.21, "weight": 0.5, "values": {"electron_barrier_eV": 0.747, "hole_barrier_eV": 1.376, "work_function_of_slab_underside_eV": 5.162, "vacuum_level_change_on_adding_sheet_eV": -0.886, "rigid_work_of_separation_J_per_m2": 1.397, "spacing_between_outer_planes_A": 2.461}, "largest_force_eV_per_A": 0.014, "structure_from_learned_potential": {"cell_A": [[8.128, 0.0, 0.0], [-4.064, 7.039, 0.0], [0.0, 0.0, 32.121]], "symbols": ["Ga", "Ga", "Te", "Te", "Ga", "Ga", "Te", "Te", "Ga", "Ga", "Te", "Te", "Ga", "Ga", "Te", "Te", "Ru", "Ru", "Ru", "Ru", "Ru", "Ru", "Ru", "Ru", "Ru", "Ru", "Ru", "Ru", "Ru", "Ru", "Ru", "Ru", "Ru", "Ru", "Ru", "Ru", "Ru", "Ru", "Ru", "Ru", "Ru", "Ru", "Ru", "Ru", "Ru", "Ru", "Ru", "Ru", "Ru", "Ru", "Ru", "Ru", "Ru", "Ru", "Ru", "Ru", "Ru", "Ru", "Ru", "Ru", "Ru", "Ru", "Ru", "Ru", "Ru", "Ru", "Ru", "Ru", "Ru", "Ru"], "positions_A": [[4.068, 2.39, 23.797], [4.088, 2.374, 21.336], [4.069, 4.722, 25.118], [4.084, 4.707, 19.971], [2.073, 5.93, 23.826], [2.103, 5.919, 21.376], [2.022, 8.262, 25.12], [2.043, 8.241, 19.972], [8.13, 2.35, 23.831], [8.147, 2.302, 21.383], [8.133, 4.737, 25.026], [8.144, 4.713, 20.197], [6.066, 5.932, 23.826], [6.058, 5.927, 21.376], [6.112, 8.264, 25.119], [6.132, 8.249, 19.97], [5.423, 0.005, 17.551], [4.069, 2.345, 17.512], [2.712, 0.004, 17.55], [2.717, 4.692, 17.551], [1.362, 2.344, 17.551], [0.003, 0.0, 17.517], [0.005, 4.696, 17.579], [6.773, 2.344, 17.551], [5.418, 4.691, 17.55], [0.0, 6.257, 15.493], [2.709, 1.564, 15.493], [-2.709, 6.257, 15.493], [1.355, 3.91, 15.493], [0.0, 1.564, 15.493], [2.709, 6.257, 15.493], [-1.355, 3.91, 15.493], [5.418, 1.564, 15.493], [4.064, 3.91, 15.493], [5.418, 0.0, 13.33], [4.064, 2.346, 13.33], [2.709, 0.0, 13.33], [2.709, 4.692, 13.33], [1.355, 2.346, 13.33], [0.0, 0.0, 13.33], [0.0, 4.692, 13.33], [6.773, 2.346, 13.33], [5.418, 4.692, 13.33], [0.0, 6.257, 11.211], [2.709, 1.564, 11.211], [-2.709, 6.257, 11.211], [1.355, 3.91, 11.211], [0.0, 1.564, 11.211], [2.709, 6.257, 11.211], [-1.355, 3.91, 11.211], [5.418, 1.564, 11.211], [4.064, 3.91, 11.211], [5.418, 0.0, 9.052], [4.064, 2.346, 9.052], [2.709, 0.0, 9.052], [2.709, 4.692, 9.052], [1.355, 2.346, 9.052], [0.0, 0.0, 9.052], [0.0, 4.692, 9.052], [6.773, 2.346, 9.052], [5.418, 4.692, 9.052], [0.0, 6.257, 7.0], [2.709, 1.564, 7.0], [-2.709, 6.257, 7.0], [1.355, 3.91, 7.0], [0.0, 1.564, 7.0], [2.709, 6.257, 7.0], [-1.355, 3.91, 7.0], [5.418, 1.564, 7.0], [4.064, 3.91, 7.0]]}, "structure_after_dft": {"cell_A": [[8.128, 0.0, 0.0], [-4.064, 7.039, 0.0], [0.0, 0.0, 32.121]], "symbols": ["Ga", "Ga", "Te", "Te", "Ga", "Ga", "Te", "Te", "Ga", "Ga", "Te", "Te", "Ga", "Ga", "Te", "Te", "Ru", "Ru", "Ru", "Ru", "Ru", "Ru", "Ru", "Ru", "Ru", "Ru", "Ru", "Ru", "Ru", "Ru", "Ru", "Ru", "Ru", "Ru", "Ru", "Ru", "Ru", "Ru", "Ru", "Ru", "Ru", "Ru", "Ru", "Ru", "Ru", "Ru", "Ru", "Ru", "Ru", "Ru", "Ru", "Ru", "Ru", "Ru", "Ru", "Ru", "Ru", "Ru", "Ru", "Ru", "Ru", "Ru", "Ru", "Ru", "Ru", "Ru", "Ru", "Ru", "Ru", "Ru"], "positions_A": [[4.072, 2.374, 23.76], [4.074, 2.375, 21.287], [4.072, 4.703, 25.077], [4.071, 4.718, 19.913], [2.058, 5.905, 23.818], [2.086, 5.916, 21.359], [2.025, 8.248, 25.079], [2.036, 8.233, 19.914], [8.137, 2.35, 23.819], [8.136, 2.301, 21.362], [8.136, 4.719, 25.044], [8.132, 4.707, 20.161], [6.086, 5.906, 23.819], [6.052, 5.919, 21.36], [6.121, 8.248, 25.08], [6.111, 8.236, 19.915], [5.407, 0.013, 17.513], [4.063, 2.345, 17.498], [2.721, 0.013, 17.513], [2.714, 4.677, 17.512], [1.371, 2.35, 17.512], [-0.0, 0.0, 17.508], [0.0, 4.694, 17.551], [6.757, 2.351, 17.512], [5.414, 4.677, 17.512], [0.0, 6.257, 15.474], [2.709, 1.564, 15.474], [-2.709, 6.257, 15.474], [1.355, 3.91, 15.474], [0.0, 1.564, 15.474], [2.709, 6.257, 15.474], [-1.355, 3.91, 15.474], [5.418, 1.564, 15.474], [4.064, 3.91, 15.474], [5.418, 0.0, 13.352], [4.064, 2.346, 13.352], [2.709, 0.0, 13.352], [2.709, 4.692, 13.352], [1.355, 2.346, 13.352], [0.0, 0.0, 13.352], [0.0, 4.692, 13.352], [6.773, 2.346, 13.352], [5.418, 4.692, 13.352], [0.0, 6.257, 11.198], [2.709, 1.564, 11.198], [-2.709, 6.257, 11.198], [1.355, 3.91, 11.198], [0.0, 1.564, 11.198], [2.709, 6.257, 11.198], [-1.355, 3.91, 11.198], [5.418, 1.564, 11.198], [4.064, 3.91, 11.198], [5.418, 0.0, 9.079], [4.064, 2.346, 9.079], [2.709, 0.0, 9.079], [2.709, 4.692, 9.079], [1.355, 2.346, 9.079], [0.0, 0.0, 9.079], [0.0, 4.692, 9.079], [6.773, 2.346, 9.079], [5.418, 4.692, 9.079], [0.0, 6.257, 7.042], [2.709, 1.564, 7.042], [-2.709, 6.257, 7.042], [1.355, 3.91, 7.042], [0.0, 1.564, 7.042], [2.709, 6.257, 7.042], [-1.355, 3.91, 7.042], [5.418, 1.564, 7.042], [4.064, 3.91, 7.042]]}}], "notes_on_the_results": {"notes": ["the sheet is chemically bound, by over 1 J/m², so mixed states may lie in its gap, and the barriers only say where the free sheet's edges would lie"]}, "run_times": ["starting structure from the learned potential PET-MAD, 2 runs (61 to 70 atoms): 41 to 56 s each on 16 vCPUs (AMD EPYC).", "r²SCAN+rVV10 relaxation in our DFT code, 2 runs (61 to 70 atoms): 376 to 535 s each on 16 vCPUs (AMD EPYC, Intel Xeon).", "r²SCAN+rVV10 single point in our DFT code (61 atoms): 180 s on 16 vCPUs (AMD EPYC).", "r²SCAN+rVV10 single points on the whole and its two parts in our DFT code, 2 runs (61 to 70 atoms): 226 to 426 s each on 16 vCPUs (AMD EPYC, Intel Xeon).", "r²SCAN+rVV10 single point in our DFT code (70 atoms): 142 s on 60 vCPUs (AMD EPYC)."]}